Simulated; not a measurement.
{"series": "Capture at the (+2/+1) level of defects on a site of B in zinc-blende BAs", "what_changes": "the atom that is put in", "about": "These values are gathered from the members' own records, and the series may have further members that aren't given here. A pair of members is compared in the methods that have both. The methods disagree on it if two put it in opposite orders, each by more than any stated margin, and it's otherwise too close to tell if one is within that margin. Signs are counted likewise. A percentage is null where the mean size is within the margin. Agreement between methods doesn't show that they're right.", "quantities": [{"quantity": "the level above the valence band, in eV", "methods_and_checks": ["DFT, in supercells of 120 to 224 sites, with the screened hybrid HSE06, r²SCAN with 1/ε∞ of exact exchange (DD-r²SCAN), the middle-range hybrid HISS and plain r²SCAN. Each has its own band edges and its own curves, along the line between the two charges' minima. A small v is a vacancy. HSE06's levels passed their lab check, missing 55 measured ones, mostly in Si, Ge and GaN, by 0.13 eV on average (10% of the gap), while HISS's and r²SCAN's failed it. HSE06's differences within a host missed by 0.14 eV, nearly their own mean size, its only three in oxides were about 0.4 eV too shallow, and no gate oxide or silicon nitride was checked."], "members": [{"member": "As_B", "HSE06": 0.84, "DD-r²SCAN": 0.8, "HISS": 1.14, "r²SCAN": 0.47}, {"member": "Sb_B", "HSE06": 1.02, "DD-r²SCAN": 0.99, "HISS": 1.35, "r²SCAN": 0.64}, {"member": "Bi_B", "HSE06": 0.63, "DD-r²SCAN": 0.58, "HISS": 0.92, "r²SCAN": 0.26}], "agreement": {"margin": 0.03, "all methods": {"on_each_member's_sign": {"agree": 3, "disagree": 0}, "on_each_pair's_order": {"agree": 3, "disagree": 0}}, "DD-r²SCAN against HSE06": {"on_each_member's_sign": {"agree": 3, "disagree": 0}, "on_each_pair's_order": {"agree": 3, "disagree": 0}, "mean_difference": -0.04, "mean_absolute_difference_as_percent_of_the_mean_size": 4.8, "mean_absolute_difference_in_changes_between_members_as_percent_of_their_mean_size": 5.1}, "HISS against HSE06": {"on_each_member's_sign": {"agree": 3, "disagree": 0}, "on_each_pair's_order": {"agree": 3, "disagree": 0}, "mean_difference": 0.307, "mean_absolute_difference_as_percent_of_the_mean_size": 36.9, "mean_absolute_difference_in_changes_between_members_as_percent_of_their_mean_size": 10.3}, "r²SCAN against HSE06": {"on_each_member's_sign": {"agree": 3, "disagree": 0}, "on_each_pair's_order": {"agree": 3, "disagree": 0}, "mean_difference": -0.373, "mean_absolute_difference_as_percent_of_the_mean_size": 45.0, "mean_absolute_difference_in_changes_between_members_as_percent_of_their_mean_size": 2.6}}}, {"quantity": "the mean of the two charges' relaxation energies, in eV", "methods_and_checks": ["DFT, in supercells of 120 to 224 sites, with the screened hybrid HSE06, r²SCAN with 1/ε∞ of exact exchange (DD-r²SCAN), the middle-range hybrid HISS and plain r²SCAN. Each has its own band edges and its own curves, along the line between the two charges' minima. A small v is a vacancy. These missed their lab check: 20 in HSE06, mostly in GaN, were too large by 0.17 eV on average (53% of their mean), as an offset and not a factor, though changes within a host were good to 28%."], "members": [{"member": "As_B", "HSE06": 0.07, "DD-r²SCAN": 0.08, "HISS": 0.08, "r²SCAN": 0.07}, {"member": "Sb_B", "HSE06": 0.08, "DD-r²SCAN": 0.09, "HISS": 0.09, "r²SCAN": 0.08}, {"member": "Bi_B", "HSE06": 0.08, "DD-r²SCAN": 0.09, "HISS": 0.09, "r²SCAN": 0.08}], "agreement": {"margin": 0.03, "all methods": {"on_each_member's_sign": {"agree": 3, "disagree": 0}, "on_each_pair's_order": {"agree": 0, "disagree": 0, "too_close_to_tell": 3}}, "DD-r²SCAN against HSE06": {"on_each_member's_sign": {"agree": 3, "disagree": 0}, "on_each_pair's_order": {"agree": 0, "disagree": 0, "too_close_to_tell": 3}, "mean_difference": 0.01, "mean_absolute_difference_as_percent_of_the_mean_size": 13.0, "mean_absolute_difference_in_changes_between_members_as_percent_of_their_mean_size": null}, "HISS against HSE06": {"on_each_member's_sign": {"agree": 3, "disagree": 0}, "on_each_pair's_order": {"agree": 0, "disagree": 0, "too_close_to_tell": 3}, "mean_difference": 0.01, "mean_absolute_difference_as_percent_of_the_mean_size": 13.0, "mean_absolute_difference_in_changes_between_members_as_percent_of_their_mean_size": null}, "r²SCAN against HSE06": {"on_each_member's_sign": {"agree": 3, "disagree": 0}, "on_each_pair's_order": {"agree": 0, "disagree": 0, "too_close_to_tell": 3}, "mean_difference": 0.0, "mean_absolute_difference_as_percent_of_the_mean_size": 0.0, "mean_absolute_difference_in_changes_between_members_as_percent_of_their_mean_size": null}}}, {"quantity": "the classical barrier to capturing a hole, in eV, where the level is in the gap and the curves give one under 2.5", "methods_and_checks": ["DFT, in supercells of 120 to 224 sites, with the screened hybrid HSE06, r²SCAN with 1/ε∞ of exact exchange (DD-r²SCAN), the middle-range hybrid HISS and plain r²SCAN. Each has its own band edges and its own curves, along the line between the two charges' minima. A small v is a vacancy. These missed their lab check: half of 16 in HSE06 were 0.12 to 2.3 eV where the measured activation energy is under 0.09, so a high one doesn't show that the real capture is slow."], "members": [{"member": "As_B"}, {"member": "Sb_B"}, {"member": "Bi_B"}]}]}